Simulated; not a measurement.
{"formula": "Cs5TlBr6", "space_group": "C2/m", "property": "refractive index and optical absorption", "method": {"name": "r²SCAN+rVV10 by independent particles, moved to HSE06's gap, without excitons, local fields, phonons or spin–orbit coupling", "program": "dft", "known_error": "In our tests on 54 crystals with direct gaps over 1.2 eV, it missed the refractive index measured below the gap by 3% on average, while Abbe numbers were about a quarter too high, and absorption near the edge was often only half the measured."}, "notes": ["If p, d or f levels of Tl form a band edge, spin–orbit coupling mixes them, which can shrink the spread between polarisations.", "The onsets share the error of HSE06's gap. In our tests on ten halides of Tl or Pb, HSE06 without spin–orbit coupling missed the measured gap by 0.3 eV on average, either way.", "In our tests on five halides of Tl or Pb, HSE06's gap with the coupling was 0.4 to 1.0 eV narrower than the measured one.", "Coordinates of k are in the reciprocal axes of the conventional cell.", "The remaining notes are on the crystal's structure and ground state.", "Without spin–orbit coupling, the gap in r²SCAN+rVV10 of a halide of Tl or Pb is typically about 10% too narrow.", "With spin–orbit coupling a gap in r²SCAN+rVV10 is usually too narrow, so it needn't be nearer the real one than the gap without."], "caution": "Some of these results are doubtful; see the notes after them.", "values": {"refractive_index_at_long_wavelengths": 1.7, "electronic_permittivity": 2.9, "refractive_index_at_589_nm": 1.74, "birefringence_at_long_wavelengths": 0.001, "birefringence_at_589_nm": 0.001, "abbe_number": 28, "onset_of_direct_absorption_at_1_per_μm_eV": 5.23, "onset_above_band_gap_eV": 0.01, "onset_of_direct_absorption_at_10_per_μm_eV": 5.32, "direct_absorption_at_589_nm_per_μm": 0, "efficiency_of_an_ideal_solar_cell_0.5_μm_thick_by_direct_absorption_percent": 0.0}, "structure": {"cell": {"a": 8.716, "b": 15.089, "c": 8.706, "beta": 109.54}, "sites": [["Cs", "2a", 0, 0, 0], ["Cs", "4g", 0, 0.3295, 0], ["Cs", "4h", 0, 0.1654, 0.5], ["Tl", "2d", 0, 0.5, 0.5], ["Br", "4i", 0.2645, 0, 0.744], ["Br", "8j", 0.2384, 0.341, 0.7398]], "relaxed_in": "r²SCAN+rVV10", "starting_structure": "a calculated one from the Alexandria database"}, "ground_state": {"method": "r²SCAN+rVV10", "program": "dft", "energy_above_hull_meV_per_atom": 47, "magnetic_order": "none"}, "notes_on_the_results": {"notes": ["Every transition is moved up by 0.55 eV, which makes the least direct gap 5.22 eV, as in HSE06. That is also its band gap.", "The transition across r²SCAN+rVV10's least direct gap, at the zone-boundary point k = (0, 0, 0.5), is allowed: its Kane energy 2|p|²/m is 1.65 eV, as a mean over polarisations.", "Some polarisation reaches 1 per μm at 5.22 eV, and at 5.30 eV all of them do, a spread of 0.08 eV. The first polarisation lies nearly perpendicular to the ab plane and the last along b, 90° apart.", "Up to 12 eV, the mean ε₂, smoothed by 0.1 eV, has peaks of 5.2 at 6.4 eV, 2.5 at 8.2 eV and 4.2 at 9.4 eV.", "Spin–orbit coupling, which is left out, narrows the least direct gap by 0.41 eV, and may move the onsets by as much."]}, "run_times": {"this_property": ["HSE06 single point with band energies (12 atoms, 12 k-points, bands at 5 k-points): 27 s on 16 vCPUs (Intel Xeon).", "r²SCAN+rVV10 single point with independent-particle optics (12 atoms, 36 k-points, 139 bands, k·p interpolation between the k-points): 2.4 min on 4 vCPUs (Intel Xeon).", "r²SCAN+rVV10 single point with independent-particle optics (12 atoms, 36 k-points, 1 k-point for the optics, 46 empty bands): 83 s on 4 vCPUs (Intel Xeon).", "Together these used 22 vCPU-minutes."]}}